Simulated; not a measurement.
{"formula": "Zn4V2O9", "space_group": "P2_1", "property": "Seebeck coefficient against doping and temperature", "of": {"carriers": "holes"}, "method": {"name": "Boltzmann equation at a constant relaxation time, on HSE06's bands without spin–orbit coupling, as our own script fitted them to its levels and r²SCAN's", "program": "The DFT code and BoltzTraP2 26.3.1", "known_error": "In our only tests with gaps over 1 eV in r²SCAN, on three oxides and TiCoSb, whose gaps reach 2.2 eV, it fell short of all 14 measured coefficients, typically by a third. Those tests were with spin–orbit coupling. Our checks add no k-points between the lines that a note describes, so a value can occasionally be off by several times what they show, above all where many bands cross near an edge, as in a supercell."}, "notes": ["Each mass is that of one parabolic band with as many holes and the same conductivity or Seebeck coefficient.", "While one sign of carrier conducts, the coefficient depends on how the relaxation time changes with energy, and not on its length. The second set of values has scattering in proportion to the density of states, which in doped crystals missed measurements by more, nearly always falling short, and sometimes had the wrong sign.", "The highest power factor is sought among the dopings of 10¹⁷ to 10²¹ per cm³ that give the coefficient the carriers' own sign, and leave the Fermi level within 0.5 eV of the gap.", "Doping only moves the Fermi level in the static crystal's bands, which is crude at 10²¹ per cm³. Phonon drag and polarons are left out, and whether the crystal can be so doped or so heated isn't calculated.", "The remaining notes are on the crystal's structure and ground state.", "In our tests on thirteen oxides of pentavalent V, the gap in r²SCAN was from 13% narrower than the measured one to 30% wider, and more often wider."], "caution": "Some of these results are doubtful; see the notes after them.", "values": {"net_doping_per_cm3": [1e+18, 1e+19, 1e+20, 1e+21], "seebeck_coefficient_microvolt_per_K": {"300 K": [680, 481, 284, 100], "600 K": [737, 538, 340, 140], "900 K": [761, 562, 364, 162]}, "seebeck_coefficient_with_scattering_by_density_of_states_microvolt_per_K": {"300 K": [663, 464, 268, 101], "600 K": [728, 530, 332, 134], "900 K": [750, 552, 353, 150]}, "seebeck_coefficient_by_axis_microvolt_per_K": {"best conducting": {"300 K": [684, 485, 288, 103], "600 K": [738, 539, 340, 139], "900 K": [758, 560, 360, 157]}, "second": {"300 K": [624, 426, 226, 31], "600 K": [696, 497, 300, 138], "900 K": [775, 577, 383, 238]}, "third": {"300 K": [null, null, null, null], "600 K": [789, 590, 394, 210], "900 K": [845, 646, 447, 224]}}, "conductivity_over_relaxation_time_1e18_per_ohm_m_s": {"300 K": [0.0095, 0.095, 0.94, 8.5], "600 K": [0.0082, 0.082, 0.81, 7.5], "900 K": [0.0068, 0.068, 0.67, 6.1]}, "conductivity_over_relaxation_time_by_axis_1e18_per_ohm_m_s": {"best conducting": {"300 K": [0.026, 0.26, 2.6, 24], "600 K": [0.023, 0.23, 2.3, 21], "900 K": [0.019, 0.19, 1.9, 17]}, "second": {"300 K": [0.0018, 0.018, 0.16, 0.82], "600 K": [0.00098, 0.0098, 0.094, 0.67], "900 K": [0.00075, 0.0075, 0.074, 0.68]}, "third": {"300 K": [null, null, null, null], "600 K": [0.00049, 0.0049, 0.049, 0.48], "900 K": [0.00057, 0.0057, 0.057, 0.55]}}, "fermi_level_below_the_valence_band_top_eV": {"300 K": [-0.15, -0.09, -0.03, 0.06], "600 K": [-0.34, -0.22, -0.1, 0.04], "900 K": [-0.55, -0.38, -0.2, 0.01]}, "conductivity_mass_in_electron_masses": {"300 K": [3.0, 3.0, 3.0, 3.3], "600 K": [3.4, 3.4, 3.5, 3.8], "900 K": [4.2, 4.2, 4.2, 4.6]}, "seebeck_mass_in_electron_masses": {"300 K": [4.2, 4.2, 4.2, 3.6], "600 K": [3.3, 3.3, 3.2, 2.8], "900 K": [2.6, 2.6, 2.6, 2.3]}, "highest_power_factor_over_relaxation_time_1e10_W_per_m_K2_s": {"300 K": 10, "600 K": 16, "900 K": 17}, "doping_at_that_power_factor_per_cm3": {"300 K": 4e+20, "600 K": 6e+20, "900 K": 7e+20}, "seebeck_coefficient_at_that_power_factor_microvolt_per_K": {"300 K": 164, "600 K": 184, "900 K": 193}, "gap_of_these_bands_eV": 3.99}, "structure": {"cell": {"a": 9.668, "b": 8.135, "c": 10.326, "beta": 117.27}, "sites": [["Zn", "2a", 0.0635, 0, 0.2366], ["Zn", "2a", 0.0664, 0.3882, 0.2273], ["Zn", "2a", 0.1936, 0.7517, 0.0823], ["Zn", "2a", 0.2518, 0.0068, 0.7402], ["Zn", "2a", 0.2607, 0.3816, 0.7376], ["Zn", "2a", 0.285, 0.7031, 0.3885], ["Zn", "2a", 0.3976, 0.4536, 0.2069], ["Zn", "2a", 0.4403, 0.0301, 0.2824], ["V", "2a", 0.0425, 0.7037, 0.5565], ["V", "2a", 0.144, 0.1748, 0.0035], ["V", "2a", 0.3598, 0.1894, 0.5202], ["V", "2a", 0.4678, 0.6776, 0.9696], ["O", "2a", 0.0115, 0.1824, 0.0794], ["O", "2a", 0.0581, 0.878, 0.6616], ["O", "2a", 0.0796, 0.5307, 0.6683], ["O", "2a", 0.0716, 0.3144, 0.8707], ["O", "2a", 0.131, 0.1964, 0.6013], ["O", "2a", 0.1377, 0.9768, 0.9455], ["O", "2a", 0.1848, 0.718, 0.5096], ["O", "2a", 0.1863, 0.1892, 0.3658], ["O", "2a", 0.2214, 0.5411, 0.2342], ["O", "2a", 0.2591, 0.8911, 0.2555], ["O", "2a", 0.3205, 0.2277, 0.1486], ["O", "2a", 0.3456, 0.195, 0.8852], ["O", "2a", 0.3461, 0.6294, 0.0454], ["O", "2a", 0.3825, 0.3713, 0.6076], ["O", "2a", 0.3972, 0.0253, 0.6404], ["O", "2a", 0.4154, 0.8555, 0.878], ["O", "2a", 0.4482, 0.5263, 0.8454], ["O", "2a", 0.4987, 0.1765, 0.4597]], "relaxed_in": "r²SCAN", "starting_structure": "a measured one from the Crystallography Open Database"}, "ground_state": {"method": "r²SCAN", "program": "dft", "energy_above_hull_meV_per_atom": 8, "magnetic_order": "none"}, "notes_on_the_results": {"notes": ["The bands are r²SCAN's, corrected by a fit to HSE06's own levels at 34 k-points. Near the edges the fit misses a point that is left out of it by about 3 meV, on average.", "The bands have a gap of 3.99 eV, against a gap of 2.72 eV in r²SCAN.", "Within 0.3 eV of their top, the valence bands have maxima at the zone-boundary point k = (0.5, 0, 0) (one valley), at the zone-boundary point k = (0.5, 0, −0.5) (one valley, 0.05 eV lower), at Γ (one valley, 0.17 eV lower) and at the zone-boundary point k = (0, 0, 0.5) (one valley, 0.30 eV lower). Here k is in the reciprocal axes of the conventional cell. Valleys with a barrier of under 15 meV between them count as one. Where two bands cross, the interpolation can make the crossing look like a valley.", "These bands leave out spin–orbit coupling, which in so large a cell could need more than the 108 GiB of memory that we gave a run. It would change the coefficient wherever it splits or moves a band's edge. In the DFT code's r²SCAN, the bands have a gap of 2.72 eV with it, and a gap of 2.72 eV without.", "The sums count the calculated bands' states within 1.2 eV of the band edges, with BoltzTraP2's limit on the Fermi function's argument (fd._FD_XMAX) set to 60. For the second set, our script finds the mean squared velocity at each energy in bins of 0.005 meV, on up to eight randomly shifted k-meshes.", "BoltzTraP2 interpolated the bands from 401 k-points that symmetry leaves distinct, and misses further points near the edges by about 1 meV. The crystal's lattice planes lie up to 9.2 Å apart, so each k-point near a band edge was put on a line of 16 across the zone, at right angles to those planes. As a check, the sums were repeated with lines of half as many, and with a Fourier series that is smoother from one line to the next, each time with other random shifts. That changes the given tables of Seebeck coefficients and conductivities by 2% or less, with a coefficient's size taken as at least 86 μV/K and at most 500. The values along an axis are null wherever it conducts under 2% as well as the best, since the fit's errors of a few meV can exceed the bands' own dispersion along it.", "The values without an axis are for grains of all orientations side by side. In so low a symmetry the axes are the conductivity's principal ones, which are found anew at each doping and temperature. It can conduct under 5% as well along the second and along the third as it does at best, so the coefficient there is of little use."]}, "run_times": {"this_property": ["r²SCAN single point with band energies, 5 runs (60 atoms, 16 k-points): from 14 s (bands at 8 k-points) to 2.2 min (bands at 42 k-points) on 16 vCPUs, summing to 5.5 min.", "Gaussian-process model of a hybrid's correction to the bands, 3 runs: 1 to 2 s each on 4 vCPUs (AMD EPYC), summing to 5 s.", "HSE06 single point with band energies, 5 runs (60 atoms, 6 k-points, bands at 6 k-points, light settings): 45 s to 1.7 min each on 32 vCPUs, summing to 6.5 min.", "r²SCAN single point with band energies, 6 runs (60 atoms, 16 k-points): from 58 s (bands at 53 k-points) to 2.4 min (bands at 54 k-points) on 16 vCPUs (Intel Xeon), summing to 9.8 min.", "BoltzTraP2, band interpolation and Boltzmann transport, 3 runs (60 atoms, 41 bands): from 35 s (205 irreducible k-points) to 38 s (401 irreducible k-points) on 4 vCPUs (Intel Xeon), summing to 1.8 min.", "BoltzTraP2, band interpolation and search for valleys (60 atoms, 41 bands, 86 irreducible k-points): 2 s on 4 vCPUs (Intel Xeon).", "Together these used 7.7 vCPU-hours."]}}